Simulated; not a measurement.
{"formula": "Y6Fe2Bi", "space_group": "Immm", "property": "electric field gradients and quadrupole couplings", "method": {"name": "r²SCAN", "program": "dft", "known_error": "In our tests on 74 crystals, none a known magnet or with a U, 83 quadrupole couplings lay typically 10% from the measured ones, but small ones can be far off, and in four salts with nearly degenerate d orbitals Fe's Mössbauer splittings were mostly 1.6 to 3 times too large."}, "notes": ["The gradients are for atoms at rest. Vzz is the tensor's principal value of largest size. A coupling is the size of eQVzz/h, for the isotope's tabulated quadrupole moment Q (Stone, IAEA, INDC(NDS)-0833, 2021, and for Bi arXiv:2503.19488). A site's number counts its element's sites in the structure's order. The gradients are calculated with harder PAW data than usual, which can change the gradients at elements other than Bi by about a tenth.", "Spin–orbit coupling is left out, which can move the gradients at and beside Bi. In our tests it moved some heavy elements' by next to nothing, and Bi's in Bi₂Se₃ by over half.", "The gradients are those of the magnetic state, whose order, uneven filling of the orbitals or slight distortion can give a site a gradient or an asymmetry that the structure's symmetry forbids. Where it makes a site's atoms differ, the largest is given. An NQR line leaves out the hyperfine field of that order, which would split it.", "The remaining notes are on the crystal's structure and ground state.", "r²SCAN puts the magnetic metals Cr, Fe and Co too low in energy beside many of their compounds, so one that has been made can seem unstable, most of all where that element is among its competing phases.", "r²SCAN can give a metal moments that are too large, or that the real one lacks, and can choose the wrong order."], "caution": "Some of these results are doubtful; see the notes after them.", "structure": {"cell": {"a": 9.709, "b": 9.829, "c": 10.206}, "sites": [["Y", "8l", 0, 0.2828, 0.2297], ["Y", "8m", 0.1991, 0, 0.1857], ["Y", "8n", 0.2855, 0.315, 0], ["Fe", "4g", 0, 0.1135, 0], ["Fe", "4i", 0, 0, 0.3919], ["Bi", "2b", 0, 0.5, 0.5], ["Bi", "2d", 0.5, 0, 0.5]], "relaxed_in": "r²SCAN", "starting_structure": "a calculated one from the Alexandria database"}, "values": {"sites": {"Y1": {"Vzz_1e21_V_per_m2": -2.73, "asymmetry": 0.06}, "Y2": {"Vzz_1e21_V_per_m2": -3.47, "asymmetry": 0.33}, "Y3": {"Vzz_1e21_V_per_m2": -8.94, "asymmetry": 0.99}, "Fe1": {"Vzz_1e21_V_per_m2": -2.64, "asymmetry": 0.79}, "Fe2": {"Vzz_1e21_V_per_m2": -1.67, "asymmetry": 0.84}, "Bi1": {"Vzz_1e21_V_per_m2": 13.3, "asymmetry": 0.1, "Vzz_axis": "along b", "isotope": "209Bi", "quadrupole_coupling_size_MHz": 136, "highest_NQR_line_MHz": 22.6}, "Bi2": {"Vzz_1e21_V_per_m2": -14.9, "asymmetry": 0.15, "Vzz_axis": "along b", "isotope": "209Bi", "quadrupole_coupling_size_MHz": 152, "highest_NQR_line_MHz": 25.3}}}, "ground_state": {"method": "r²SCAN", "program": "dft", "energy_above_hull_meV_per_atom": 88, "magnetic_order": "ferromagnetic"}, "notes_on_the_results": {"notes": ["By Löwdin's projections, Bi1's p orbital along the axis of Vzz holds 1.27 electrons, and the two across it 1.32 each on average; Bi2's p orbital along the axis of Vzz holds 1.30 electrons, and the two across it 1.27 each on average. These counts move charge from anions to cations, so they compare only between sites with like neighbours, and to about 0.03 electron. In our tests an imbalance of under 0.2 electron followed the gradient poorly.", "At Y1, Y2, Y3, Fe1 and Fe2, a coarser mesh of k-points may change the gradient by up to a quarter, or by 0.04 × 10²¹ V/m² where it is small.", "Where the asymmetry is near 1, Vzz's sign and axis say little."]}, "run_times": {"this_property": ["r²SCAN single point with electric field gradients, 2 runs (18 atoms, spin-polarised, 800 eV cutoff): 3.0 min (192 k-points) and 8.5 min (500 k-points) on 16 vCPUs (AMD EPYC).", "r²SCAN single point (18 atoms, 192 k-points, spin-polarised): 84 s on 16 vCPUs (AMD EPYC).", "Together these used 3.4 vCPU-hours."]}}